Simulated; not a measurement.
{"title": "Hf dissolved in Zr", "series": ["Guests in Zr, on the host's site", "Hf in elemental metals, on the host's site"], "method": "Plane-wave PAW DFT in our DFT code, in a neutral periodic cell of the ideal crystal, of fixed size, at 0 K, with no zero-point energy or spin–orbit coupling. The learned potential PET-MAD-S 1.6 proposed starting structures, and gives none of the values. r²SCAN relaxed them with quicker settings: a 2×2×2 k-mesh, a smearing of 0.2 eV, coarser grids, larger cores for a host's late metals, and plane waves that fade out around 390 eV. r²SCAN's energies are single points at those structures, on a 5×5×4 mesh (interpolated from a coarser one) with that cutoff at 390 eV and a search for lower electronic and magnetic states, and are extrapolated from a smearing of 0.1 eV to none. PBEsol, RPBE and optB86b-vdW gave single points on the coarse mesh, with spin only where r²SCAN has moments and with those structures stretched to each one's own lattice, and take r²SCAN's correction for the mesh.", "definitions": "A solution energy is that of putting one guest atom in the crystal, and is positive where that costs energy. The guest comes from hexagonal close-packed Hf. A removed host atom joins the host. A relaxation volume is by how much the defect would swell the crystal at a fixed shape (which the bulk modulus also assumes), from the cell's pressure. The strain energy is roughly what that swelling would take off the solution energy, and hasn't been taken off. A route's highest saddle includes the making of any vacancy, and so is its activation energy in equilibrium, along its easiest direction. Routes and sites that aren't listed aren't compared, and may be lower.", "known_errors": "These solution energies haven't been checked against measurements. In metals, solutes' activation energies by vacancies were on average 6% off the measured ones, and their differences 74%. That misses our mark for the differences. In tests, a final mesh 1.6 times as dense moved 9 solution energies by 0.03 eV on average (0.9% of their size, and 0.06 eV at most). Cells of twice the size moved 15 solution energies by 0.05 eV on average (1.4% of their size, and 0.19 eV at most). VASP in our DFT code's place moved 9 solution energies by 0.01 eV on average (0.3% of their size, and 0.03 eV at most).", "host": {"name": "Zr", "structure": "hexagonal close-packed", "space_group": "P6_3/mmc (194)", "r²SCAN lattice constants, Å": [3.245, 3.245, 5.155], "r²SCAN bulk modulus, GPa": 95, "supercell": "96 sites, at least 12.98 Å from their images"}, "sites": {"on the Zr site": {"solution energy, eV": {"r²SCAN": 0.01, "PBEsol": 0.0, "RPBE": 0.0, "optB86b-vdW": 0.0}, "agreement": "r²SCAN, PBEsol, RPBE and optB86b-vdW put it from 0.00 to 0.01 eV.", "in r²SCAN": {"guest's nearest atoms' distances, Å": {"Zr": [3.17, 3.17, 3.17, 3.17, 3.17, 3.18, 3.23, 3.23, 3.23, 3.23, 3.23, 3.23]}, "guest's moment, μB": 0.0, "relaxation volume, Å³": -1.2, "those distances in the perfect crystal, Å": {"Zr": [3.19, 3.19, 3.19, 3.19, 3.19, 3.19, 3.24, 3.24, 3.24, 3.24, 3.24, 3.24]}, "guest's distance from the site, Å": 0.0, "largest move of a host atom, Å": 0.02, "strain energy of the fixed cell, eV": 0.0, "atoms around the guest (x y z from it, Å)": "Zr 0.00 1.86 -2.57; Zr -1.62 -0.93 -2.57; Zr 1.61 -0.94 -2.56; Zr -1.61 -0.93 2.57; Zr 0.00 1.86 2.57; Zr 1.62 -0.93 2.57; Zr 1.61 -2.80 0.00; Zr 3.23 0.00 0.00; Zr -3.23 0.00 0.00; Zr 1.62 2.80 0.00; Zr -1.62 2.80 0.00; Zr -1.62 -2.80 0.00"}}}, "compared": {"each route's highest saddle over the guest on its lowest site, eV": {"by vacancies": {"r²SCAN": 3.23, "PBEsol": 2.9, "RPBE": 2.89, "optB86b-vdW": 2.91}}}, "run_times": ["r²SCAN relaxation of the perfect supercell, in our DFT code (96 atoms): 91 s on 16 vCPUs (AMD EPYC).", "r²SCAN single points at the full cutoff, on the fine mesh with a search for lower electronic states, and on the coarse mesh, in our DFT code (96 atoms): 557 s on 16 vCPUs (AMD EPYC).", "single points in PBEsol, RPBE, optB86b-vdW, in our DFT code, 2 runs (96 atoms): 136 to 147 s each on 8 vCPUs (AMD EPYC).", "relaxations of a reference crystal or molecule in each functional, in our DFT code, 4 runs (2 atoms): 6 to 14 s each on 8 vCPUs (AMD EPYC).", "a search for single sites' forms with the learned potential PET-MAD-S 1.6, which only proposes structures (96 atoms): 68 s on 4 vCPUs (AMD EPYC).", "r²SCAN relaxations of one site, in our DFT code (96 atoms): 82 s on 8 vCPUs (AMD EPYC).", "r²SCAN single points at the full cutoff, on the fine mesh with a search for lower electronic states, and on the coarse mesh, in our DFT code (96 atoms): 32 s on one H100."]}